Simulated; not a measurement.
{"formula": "Cr2(CN2)3", "space_group": "R-3c", "property": "electric field gradients and quadrupole couplings", "method": {"name": "r²SCAN", "program": "dft", "known_error": "In our tests on 74 crystals, none a known magnet or with a U, 83 quadrupole couplings lay typically 10% from the measured ones, but small ones can be far off, and in four salts with nearly degenerate d orbitals Fe's Mössbauer splittings were mostly 1.6 to 3 times too large."}, "notes": ["The gradients are for atoms at rest. Vzz is the tensor's principal value of largest size. A coupling is the size of eQVzz/h, for the isotope's tabulated quadrupole moment Q (Stone, IAEA, INDC(NDS)-0833, 2021).", "The gradients are those of the magnetic state, whose order, uneven filling of the orbitals or slight distortion can give a site a gradient or an asymmetry that the structure's symmetry forbids. Where it makes a site's atoms differ, the largest is given. An NQR line leaves out the hyperfine field of that order, which would split it.", "The remaining notes are on the crystal's structure and ground state.", "r²SCAN can choose the wrong magnetic order, or give one to a crystal that really has none."], "caution": "Some of these results are doubtful; see the notes after them.", "values": {"sites": {"Cr": {"Vzz_1e21_V_per_m2": 0.23, "asymmetry": 0.0, "isotope": "53Cr", "quadrupole_coupling_size_MHz": 0.828, "highest_NQR_line_MHz": 0.414}, "C": {"Vzz_1e21_V_per_m2": -3.84, "asymmetry": 0.28}, "N": {"Vzz_1e21_V_per_m2": -1.63, "asymmetry": 0.9, "Vzz_axis": "at 87° to its shortest bond (to C)", "isotope": "14N", "quadrupole_coupling_size_MHz": 0.804, "highest_NQR_line_MHz": 0.785}}}, "structure": {"cell": {"a": 5.497, "c": 27.956}, "sites": [["Cr", "12c", 0, 0, 0.1653], ["C", "18e", 0.3166, 0, 0.25], ["N", "36f", 0.0018, 0.381, 0.5405]], "relaxed_in": "r²SCAN", "starting_structure": "a calculated one from the Materials Project"}, "ground_state": {"method": "r²SCAN", "program": "dft", "energy_above_hull_meV_per_atom": 51, "magnetic_order": "ferromagnetic"}, "notes_on_the_results": {"notes": ["By Löwdin's projections, N's p orbital along the axis of Vzz holds 1.42 electrons, and the two across it 1.35 each on average. These counts move charge from anions to cations, so they compare only between sites with like neighbours, and to about 0.03 electron. In our tests an imbalance of under 0.2 electron followed the gradient poorly.", "Where the asymmetry is near 1, Vzz's sign and axis say little.", "The remaining notes are on the crystal's structure and ground state.", "Without a U, the gap in r²SCAN of a compound with moments on an open d shell can be several times too narrow."]}, "run_times": {"this_property": ["r²SCAN single point with electric field gradients (22 atoms, 200 k-points, spin-polarised): 11 s on 16 vCPUs (AMD EPYC).", "r²SCAN single point (22 atoms, 200 k-points, spin-polarised): 15 s on 16 vCPUs (AMD EPYC).", "Together these used 6.9 vCPU-minutes."]}}